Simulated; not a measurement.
{"formula": "CeIn2GaI6", "space_group": "R3", "property": "orbital make-up of the electronic states", "method": {"name": "r²SCAN+U (U = 1 eV on Ce), with Löwdin's projections of the states", "program": "dft", "known_error": "We haven't tested it with a U on an f shell, and without a U another choice of orbitals often changes a share by 10 to 60% of itself, and typically moves a centre by 0.1 eV, or by 0.3 for an early metal's d and 0.7 for a metal's p."}, "notes": ["The DFT code projects the states on free atoms' orbitals, made orthogonal by Löwdin's method, and our own script averages over energy, so counts and shares are approximate.", "A shell's centre is the mean energy of the middle 80% of its filled states, over all its element's atoms, and its marks are the means around their 10% and 90% points. Its count includes its share of the bonds, so a formally empty shell has one too.", "Energies are from the valence-band top, and states are counted down to −12 eV, or −17 for Ce 5d, In 5s, In 5p, Ga 4s, Ga 4p and I 5p. A shell may have gaps between its marks, so its centre is a mean and needn't be a level. Weight in a distant band can pull a mark far out, and the centre too.", "The U lowers the filled states of the shell that it acts on and raises the empty ones, so these figures depend on its size.", "The shares of the highest filled and the lowest empty state are means over any states that are degenerate with them. Those within 0.3 eV can differ, since a flatter band nearby can outweigh that state.", "The rest of the states lies in shells that aren't named, such as most elements' outer s, or in no orbital, as between the atoms. Most metals' empty p shells aren't projected on, so their neighbours' counts and shares take in part of that weight.", "The d shell of Ce is wide enough to take in part of the neighbours' states, so its weight in the filled states can be too high.", "These states are calculated without spin–orbit coupling, which would split Ce 4f, I 5p and In 5p.", "The remaining notes are on the crystal's structure and ground state.", "In our tests on UO₂, CeO₂ and CeF₃, the gap in r²SCAN+U was about 1 to 3 eV too narrow (against the measured gaps in Chen and Kaltsoyannis, J. Phys. Chem. C 126, 11426, 2022; Lukens et al., Chemical Science, 2023; and Itoh et al., Journal of Luminescence, 2009).", "r²SCAN+U can choose the wrong magnetic order, or give one to a crystal that really has none."], "caution": "The crystal's structure or ground state is in some doubt; see the notes after the results.", "structure": {"cell": {"a": 8.554, "c": 21.732}, "sites": [["Ce", "3a", 0, 0, 0], ["In", "3a", 0, 0, 0.2016], ["In", "3a", 0, 0, 0.6943], ["Ga", "3a", 0, 0, 0.4949], ["I", "9b", 0.0036, 0.3945, 0.2564], ["I", "9b", 0.0272, 0.6336, 0.7571]], "relaxed_in": "r²SCAN+U (U = 1 eV on Ce)", "starting_structure": "a calculated one from the Alexandria database"}, "values": {"filled_shells": {"Ce 5d": {"electrons_per_atom": 1.7, "centre_eV": null, "lower_mark_eV": null, "upper_mark_eV": -1.0}, "Ce 4f": {"electrons_per_atom": 1.2, "centre_eV": -0.4, "lower_mark_eV": -1.2, "upper_mark_eV": -0.3}, "In 5s": {"electrons_per_atom": 2.0, "centre_eV": -2.69, "lower_mark_eV": -4.3, "upper_mark_eV": -0.3}, "In 5p": {"electrons_per_atom": 0.9, "centre_eV": null, "lower_mark_eV": null, "upper_mark_eV": -1.4}, "Ga 4s": {"electrons_per_atom": 1.9, "centre_eV": -3.61, "lower_mark_eV": -4.9, "upper_mark_eV": -0.5}, "Ga 4p": {"electrons_per_atom": 1.0, "centre_eV": null, "lower_mark_eV": null, "upper_mark_eV": -1.7}, "I 5p": {"electrons_per_atom": 5.3, "centre_eV": -1.93, "lower_mark_eV": -3.3, "upper_mark_eV": -0.9}}, "shares_within_0.3_eV_of_the_valence_band_top_percent": {"I 5p": 55, "In 5s": 28, "Ga 4s": 7, "Ce 4f": 3, "Ce 5d": 3, "In 5p": 1, "Ga 4p": 1, "the rest": 2}, "shares_within_0.3_eV_of_the_conduction_band_bottom_percent": {"Ce 4f": 95, "I 5p": 3, "Ga 4p": 1, "the rest": 1}, "shares_of_the_highest_filled_state_percent": {"I 5p": 59, "Ga 4s": 18, "In 5s": 17, "Ce 4f": 2, "In 5p": 1, "Ce 5d": 1, "Ga 4p": 1, "the rest": 2}, "shares_of_the_lowest_empty_state_percent": {"Ce 4f": 96, "Ga 4p": 2, "I 5p": 1, "the rest": 1}, "other_spins_edge_below_the_valence_band_top_eV": 0.01, "other_spins_edge_above_the_conduction_band_bottom_eV": 0.89, "top_and_bottom_have_opposite_spins": true}, "ground_state": {"method": "r²SCAN+U", "program": "dft", "energy_above_hull_meV_per_atom": 64, "magnetic_order": "ferromagnetic", "kind_of_order_is_decided_in_this_method": false}, "notes_on_the_results": {"notes": ["Part of Ce 5d lies far down, among the s bands, which pull its lower mark down to −10.4 eV, and can pull its centre too, which comes out at −2.94 eV, so neither is given as a value.", "Part of In 5p lies far down, among the s bands, which pull its lower mark down to −12.1 eV, and can pull its centre too, which comes out at −3.38 eV, so neither is given as a value.", "Part of Ga 4p lies far down, among the s bands, which pull its lower mark down to −12.1 eV, and can pull its centre too, which comes out at −3.86 eV, so neither is given as a value.", "The remaining notes are on the crystal's structure and ground state.", "The magnetic order is undecided, since the lowest states are too close to rank with confidence. The spins lie 8.6 Å or more apart and hardly couple, so they would be paramagnetic at all but the lowest temperatures.", "The electrons with a U may settle in several states, and this is the lowest that a search found in this cell."]}, "run_times": {"this_property": ["r²SCAN+U single point with density of states (10 atoms, 4×4×4 k-mesh, 8×8×8 k-mesh for the density of states, spin-polarised): 3.9 min on 16 vCPUs (Intel Xeon)."]}}